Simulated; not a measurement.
{"material": "amorphous SiO₂/largely crystalline HfO₂ with an oxide layer of 75% Dy and 25% Y", "family": "dipole layers between amorphous silica and largely crystalline hafnia", "design": {"dopant": "Y", "codopant": "Dy", "share": 75}, "added_cations_1e14_per_cm2": {"Dy": 5.44, "Y": 1.81}, "method": "Learned potentials made this structure. NEP89 quenched the two films, and PET-MAD relaxed them, and then, with every mass set to 25 u, melted the middle of the stack at 5000 K, held it at 3200 K for 4.5 ps, cooled it to 1400 K in 9 ps and then to 100 K, and relaxed it. r²SCAN in our DFT code at 500 eV (PAW, Γ point, dipole correction) then relaxed it for up to 12 steps, towards 0.12 eV/Å. Atoms tagged 0 stayed where the potentials put them, and those tagged 2 moved as one body. The undoped stacks' and crystalline oxides' values were calculated beforehand in our DFT code, with the same PAW files. A threshold shift is the vacuum step of a blank, which is the same stack with a layer of HfO₂, less this stack's. The learned potential is poor for open 4f shells, so it melted Y in place of Dy, and only the DFT relaxation tells the two apart. There Dy is trivalent, with its 4f electrons held in the core, so their levels are left out of the gap.", "check_against_measurements": "This method missed its check: for six elements, differences between mean shifts were 0.32 V off, where 0.25 was allowed and predicting no change gives 0.44. That supports a large change's direction, and not its size. The other quantities are unchecked. Measured with Dy alone, in other stacks: about −0.25 V from a 1 nm cap, of which an unknown share reached the interface (Van Elshocht et al., Journal of Vacuum Science and Technology B 27, 209, 2009). Measured with Y alone, in other stacks: −0.14 V for 0.1 nm of its oxide, and −0.22 V for 0.7 nm (Zheng et al., IEEE Transactions on Electron Devices, 2022).", "limits": "There is no silicon channel, gate metal or fixed charge, and the layer was put at the interface by hand. The potentials have no explicit long-range electrostatics. PET-MAD's energies favour large dipoles more than r²SCAN's do, so it probably exaggerates differences between layers. The slab's free faces can set its gap. The melt's height is fixed by an assumed volume for each oxide, which the added thickness mostly repeats.", "note": "This is one small glass. Its step scatters from glass to glass by 0.6 to 1.2 V, depending on the layer, so only the mean of many is a prediction. A state's shares are as our DFT code divides it among the atoms, and another division would give other shares.", "caution": "Some of these results are doubtful; see the notes after them.", "zero_of_the_shifts": "The blank only adds HfO₂ to HfO₂, which should shift nothing, yet its vacuum step lies 0.26 ± 0.05 V from that of the stack with no layer, for an unknown cause. So the zero of these shifts is unsure by about that much, and those from the blank were mostly more negative than the measured ones.", "threshold_shift_of_all_cells_V": {"mean": -0.321, "standard_error": 0.068, "cells": 128, "mean_from_the_stack_with_no_layer": -0.056}, "r2SCAN": {"vacuum_step_hafnia_less_silica_eV": -2.197, "slab_gap_eV": 3.792, "highest_filled_state_shares": {"O": 0.95, "Si": 0.03, "Hf": 0.0, "Y": 0.01, "Dy": 0.01}, "lowest_empty_state_shares": {"O": 0.39, "Si": 0.0, "Hf": 0.61, "Y": 0.0, "Dy": 0.0}, "threshold_shift_V": 0.579, "largest_force_left_eV_per_angstrom": 0.479, "dopants": {"Dy": {"effective_coordination_number": 4.82, "oxygen_bond_angstrom": 2.265, "share_of_its_oxygens_on_Si": 0.52, "share_of_its_oxygens_on_Hf": 0.52}, "Y": {"effective_coordination_number": 5.75, "oxygen_bond_angstrom": 2.292, "share_of_its_oxygens_on_Si": 0.31, "share_of_its_oxygens_on_Hf": 0.85}}, "Si_O_Si_bridges": 41, "oxygens_on_one_Si": 14, "O_O_bonds": 0}, "structure_from_the_learned_potentials": {"cell_angstrom": [10.5, 10.5, 29.0], "elements": "O O O O Si O Si O O O O O Si O O Si Si Si O Si Si O O O Si O Si O O Si O O O Si O O O O O Si Si O O Si O O O O O Si Si O O O O O O Si Si O Si O O O Si Si O O Si O O Si O O Hf Hf O O O O O O O O O Hf Hf O Hf O Hf Hf Hf Hf O O Hf O Hf O O O O O O O O Hf Hf O Hf Hf Hf O O O Hf O O O O O O Hf O Hf O O O O O O Hf Hf O O O Hf O O O O Hf Hf Y Dy Dy O O Dy O O Y Dy O Dy O O O Dy O O O O", "tags": "10110000110111101011100100001110110111110001000101110100000011100101001011211212112221121211122221221211121222221122222121121111121221211112221211111111111111111111", "positions_angstrom": [[4.21, 8.88, 9.338], [8.443, 6.073, 7.8], [8.306, 6.182, 12.383], [5.166, 9.46, 11.717], [9.724, 2.888, 8.281], [2.887, 0.908, 7.985], [4.263, 3.494, 6.953], [10.034, 6.24, 5.79], [0.823, 9.217, 10.077], [4.957, 1.918, 15.938], [4.219, 4.968, 6.286], [9.897, 6.284, 10.421], [3.541, 1.78, 9.214], [4.925, 6.522, 10.416], [10.466, 5.618, 13.422], [7.697, 0.242, 5.811], [2.107, 2.725, 11.852], [8.454, 5.959, 6.166], [9.163, 0.969, 12.028], [2.964, 6.989, 15.186], [5.976, 9.268, 13.11], [3.634, 6.554, 8.148], [2.22, 6.694, 5.984], [0.486, 2.893, 11.634], [1.938, 1.7, 6.899], [7.77, 4.581, 5.576], [6.352, 8.117, 6.07], [4.83, 7.526, 5.926], [7.644, 5.047, 10.074], [8.586, 0.295, 13.396], [6.228, 4.644, 12.506], [3.028, 2.708, 6.197], [8.912, 8.791, 8.959], [8.983, 5.542, 9.261], [8.655, 2.882, 7.094], [9.276, 2.102, 9.672], [7.601, 9.526, 13.058], [3.009, 8.562, 15.642], [2.587, 2.073, 10.465], [9.509, 2.355, 11.277], [7.491, 9.409, 8.454], [9.236, 10.458, 5.367], [0.541, 7.594, 7.884], [1.518, 8.478, 11.372], [6.641, 9.567, 5.338], [3.904, 3.24, 8.546], [10.012, 4.357, 8.916], [6.725, 9.822, 9.778], [6.643, 8.289, 7.653], [3.815, 7.308, 9.595], [7.572, 4.862, 11.693], [1.614, 6.227, 15.791], [7.672, 0.173, 7.445], [2.267, 9.442, 12.387], [0.144, 10.117, 7.652], [0.609, 8.67, 5.483], [5.844, 3.1, 6.782], [0.024, 8.908, 8.732], [0.727, 7.261, 6.284], [7.322, 1.73, 5.258], [9.918, 6.428, 12.08], [2.726, 4.197, 12.22], [2.504, 7.343, 10.646], [1.306, 0.767, 5.727], [0.179, 10.134, 6.022], [5.168, 9.889, 10.166], [0.671, 2.4, 7.7], [0.246, 7.819, 12.225], [3.73, 6.478, 6.55], [7.495, 7.1, 5.524], [4.754, 0.915, 9.83], [7.357, 3.101, 6.165], [8.367, 2.172, 16.376], [10.03, 1.883, 20.088], [7.294, 7.169, 23.313], [0.858, 3.535, 19.596], [10.16, 8.92, 19.98], [8.441, 1.919, 23.741], [1.899, 1.877, 18.864], [8.768, 3.67, 21.928], [4.558, 3.663, 18.081], [4.741, 1.942, 20.151], [3.191, 5.415, 23.739], [0.794, 3.666, 21.736], [0.755, 8.918, 23.694], [0.818, 0.172, 19.536], [6.42, 0.716, 15.813], [8.443, 8.917, 23.742], [5.877, 3.567, 19.636], [6.042, 3.671, 21.729], [3.402, 1.964, 17.239], [3.378, 5.187, 17.496], [6.121, 7.343, 19.648], [7.294, 3.669, 23.315], [3.197, 8.922, 23.738], [6.001, 8.92, 23.683], [4.633, 8.921, 22.208], [10.476, 3.034, 14.749], [9.885, 8.919, 22.219], [3.196, 1.919, 23.737], [4.792, 8.922, 20.004], [3.513, 3.669, 21.92], [4.258, 6.164, 15.821], [2.878, 6.566, 13.651], [9.869, 0.21, 18.004], [3.517, 7.17, 21.928], [10.111, 3.491, 18.007], [4.633, 1.921, 22.208], [7.297, 0.168, 23.315], [0.752, 1.92, 23.696], [9.884, 1.92, 22.22], [2.046, 3.668, 23.318], [5.901, 0.272, 19.533], [7.301, 9.138, 19.543], [8.766, 7.172, 21.923], [5.996, 5.42, 23.685], [2.046, 7.169, 23.319], [6.043, 7.168, 21.727], [0.796, 7.172, 21.734], [2.138, 4.944, 19.105], [3.516, 0.172, 21.921], [5.357, 7.407, 17.838], [2.09, 9.37, 18.823], [2.051, 0.168, 23.32], [10.233, 7.129, 17.774], [9.052, 5.302, 18.142], [5.209, 5.48, 20.059], [7.204, 1.898, 19.916], [7.061, 0.59, 17.809], [0.749, 5.423, 23.687], [2.209, 0.853, 16.036], [8.439, 5.422, 23.738], [4.63, 5.418, 22.21], [3.84, 8.873, 17.654], [6.0, 1.922, 23.682], [5.554, 9.414, 16.341], [4.317, 0.331, 18.162], [8.526, 2.007, 18.43], [7.554, 3.977, 18.518], [8.769, 0.169, 21.929], [0.795, 0.168, 21.739], [6.044, 0.168, 21.728], [8.821, 8.72, 18.315], [9.88, 5.422, 22.214], [3.077, 0.021, 14.053], [8.494, 3.566, 14.646], [6.314, 7.505, 15.853], [8.36, 8.365, 16.351], [10.114, 5.31, 19.974], [10.042, 7.085, 15.487], [2.558, 3.721, 16.38], [2.377, 1.911, 13.222], [1.25, 7.169, 19.445], [4.379, 5.803, 12.281], [2.908, 7.107, 18.086], [0.023, 1.21, 15.906], [5.723, 7.778, 13.71], [7.88, 6.812, 18.802], [8.532, 3.515, 12.009], [1.661, 4.351, 14.291], [8.732, 5.446, 16.048], [7.625, 1.402, 14.139], [5.311, 10.444, 14.03], [9.786, 10.365, 14.404]]}, "structure_after_r2SCAN": {"cell_angstrom": [10.5, 10.5, 29.0], "elements": "O O O O Si O Si O O O O O Si O O Si Si Si O Si Si O O O Si O Si O O Si O O O Si O O O O O Si Si O O Si O O O O O Si Si O O O O O O Si Si O Si O O O Si Si O O Si O O Si O O Hf Hf O O O O O O O O O Hf Hf O Hf O Hf Hf Hf Hf O O Hf O Hf O O O O O O O O Hf Hf O Hf Hf Hf O O O Hf O O O O O O Hf O Hf O O O O O O Hf Hf O O O Hf O O O O Hf Hf Y Dy Dy O O Dy O O Y Dy O Dy O O O Dy O O O O", "tags": "10110000110111101011100100001110110111110001000101110100000011100101001011211212112221121211122221221211121222221122222121121111121221211112221211111111111111111111", "positions_angstrom": [[4.182, 8.875, 9.25], [8.443, 6.073, 7.8], [8.188, 6.28, 12.165], [5.06, 9.413, 11.656], [9.724, 2.888, 8.281], [2.887, 0.908, 7.985], [4.263, 3.494, 6.953], [10.034, 6.24, 5.79], [0.73, 9.344, 10.08], [4.6, 1.605, 15.436], [4.219, 4.968, 6.286], [9.845, 6.392, 10.248], [3.524, 1.789, 9.206], [4.766, 6.575, 10.546], [10.308, 5.58, 13.091], [7.697, 0.242, 5.811], [2.047, 2.751, 11.806], [8.454, 5.959, 6.166], [9.222, 0.899, 11.94], [2.638, 7.157, 14.642], [6.015, 8.995, 12.889], [3.634, 6.554, 8.148], [2.22, 6.694, 5.984], [0.428, 2.957, 11.578], [1.938, 1.7, 6.899], [7.77, 4.581, 5.576], [6.352, 8.117, 6.07], [4.83, 7.526, 5.926], [7.606, 4.981, 10.006], [8.615, -0.037, 13.135], [6.317, 4.527, 12.602], [3.028, 2.708, 6.197], [8.902, 8.792, 8.951], [8.947, 5.517, 9.211], [8.655, 2.882, 7.094], [9.259, 2.074, 9.632], [7.608, 9.286, 12.622], [2.882, 8.667, 15.269], [2.554, 2.098, 10.443], [9.485, 2.324, 11.224], [7.491, 9.409, 8.454], [9.236, 10.458, 5.367], [0.541, 7.594, 7.884], [1.462, 8.55, 11.325], [6.641, 9.567, 5.338], [3.904, 3.24, 8.546], [10.012, 4.357, 8.916], [6.678, 9.826, 9.754], [6.643, 8.289, 7.653], [3.725, 7.322, 9.587], [7.545, 4.851, 11.625], [1.223, 6.485, 15.147], [7.672, 0.173, 7.445], [2.18, 9.616, 12.256], [0.144, 10.117, 7.652], [0.609, 8.67, 5.483], [5.844, 3.1, 6.782], [0.024, 8.908, 8.732], [0.727, 7.261, 6.284], [7.322, 1.73, 5.258], [9.814, 6.513, 11.869], [2.653, 4.207, 12.237], [2.314, 7.45, 10.425], [1.306, 0.767, 5.727], [0.179, 10.134, 6.022], [5.113, 9.868, 10.105], [0.671, 2.4, 7.7], [0.135, 7.889, 12.142], [3.73, 6.478, 6.55], [7.495, 7.1, 5.524], [4.715, 0.918, 9.855], [7.357, 3.101, 6.165], [7.368, 2.442, 16.108], [9.646, 2.013, 19.575], [6.844, 7.245, 22.779], [0.484, 3.688, 19.047], [9.692, 9.09, 19.416], [7.992, 1.996, 23.207], [1.542, 2.008, 18.389], [8.318, 3.747, 21.394], [4.349, 3.733, 17.498], [4.367, 2.008, 19.641], [2.742, 5.492, 23.204], [0.344, 3.743, 21.201], [0.305, 8.995, 23.16], [0.45, 0.315, 19.015], [6.253, 0.56, 15.583], [7.993, 8.994, 23.207], [5.51, 3.635, 19.135], [5.593, 3.748, 21.194], [3.143, 2.066, 16.828], [3.156, 5.385, 17.105], [5.678, 7.33, 19.127], [6.844, 3.746, 22.78], [2.748, 8.999, 23.203], [5.552, 8.997, 23.148], [4.184, 8.998, 21.674], [10.055, 2.98, 14.579], [9.436, 8.996, 21.685], [2.747, 1.996, 23.203], [4.347, 8.887, 19.414], [3.063, 3.746, 21.386], [3.832, 6.113, 15.182], [2.768, 7.067, 13.068], [9.637, 0.426, 17.399], [3.068, 7.246, 21.394], [9.715, 3.652, 17.46], [4.183, 1.998, 21.674], [6.847, 0.244, 22.78], [0.303, 1.997, 23.162], [9.435, 1.997, 21.686], [1.597, 3.744, 22.784], [5.577, 0.264, 19.056], [6.877, 9.066, 19.319], [8.316, 7.249, 21.389], [5.547, 5.496, 23.151], [1.597, 7.246, 22.785], [5.594, 7.244, 21.192], [0.346, 7.248, 21.2], [1.825, 5.046, 18.652], [3.067, 0.248, 21.387], [4.715, 6.97, 17.413], [1.729, 9.481, 18.44], [1.602, 0.245, 22.786], [9.788, 7.292, 17.209], [8.667, 5.487, 17.569], [4.725, 5.511, 19.589], [6.79, 1.953, 19.309], [7.104, 0.301, 17.519], [0.299, 5.5, 23.152], [1.962, 0.827, 15.708], [7.99, 5.498, 23.204], [4.181, 5.495, 21.676], [3.461, 8.902, 17.317], [5.551, 1.998, 23.147], [5.363, 9.23, 16.476], [4.008, 0.424, 17.757], [8.195, 2.181, 17.944], [7.259, 4.212, 18.257], [8.32, 0.246, 21.394], [0.346, 0.245, 21.205], [5.595, 0.245, 21.194], [8.26, 8.994, 17.825], [9.431, 5.499, 21.68], [3.17, 0.09, 13.864], [8.04, 3.55, 14.33], [6.097, 7.338, 15.686], [7.933, 8.652, 15.82], [9.721, 5.478, 19.427], [9.652, 7.391, 14.917], [2.254, 3.835, 16.056], [2.168, 1.945, 13.202], [0.742, 7.301, 18.914], [4.345, 5.762, 12.41], [2.32, 7.222, 17.496], [-0.111, 1.01, 15.365], [5.772, 7.504, 13.456], [7.308, 7.012, 17.934], [8.464, 3.457, 11.921], [1.25, 4.295, 14.097], [8.267, 5.637, 15.527], [7.756, 1.017, 14.078], [5.447, 10.058, 13.984], [9.823, 9.839, 14.067]]}, "notes_on_the_results": {"known_limit": "Where our DFT code holds a lanthanide's 4f shell in the core, it uses pslibrary's PAW files with an added f projector. That projector was set by agreement with VASP, so a repeat in VASP isn't wholly independent. "}, "run_times": ["melt and quench of 2 cells with the learned potential PET-MAD, 64 runs (164 atoms): 2,912 to 4,964 s each on 4 vCPUs (AMD EPYC, Intel Xeon).", "r²SCAN relaxation in our DFT code, 128 runs (164 atoms): 131 to 1,145 s each on 16 vCPUs (AMD EPYC, Intel Xeon).", "HSE06 single point in our DFT code, 4 runs (164 atoms): 548 to 1,209 s each on 16 vCPUs (AMD EPYC, Intel Xeon)."]}